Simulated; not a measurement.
{"formula": "Sc3Ni2Ga9", "space_group": "Immm", "property": "plasma frequency and Fermi velocity", "method": {"name": "r²SCAN", "program": "The DFT code and BoltzTraP2 26.3.1", "known_error": "In our tests on 28 metals, its plasma frequencies missed the measured ones by 13% in the median and were mostly too high, most of all in the magnets Fe and FeSn, at 1.7 and 2.6 times the measured."}, "notes": ["BoltzTraP2 interpolated the bands from 403 irreducible k-points. The sums over the Fermi surface are at 300 K, without spin–orbit coupling. The plasma frequency is Drude's, unscreened. All electrons are taken to have one mean free path λ, which isn't calculated. Correlations that make electrons heavier are left out."], "values": {"plasma_frequency_eV": 3.75, "rms_fermi_velocity_1e5_m_per_s": 5.01, "resistivity_times_mean_free_path_1e-16_ohm_m2": 18.7, "lowest_plasma_frequency_eV": 2.47, "highest_plasma_frequency_eV": 4.28, "resistivity_times_mean_free_path_along_best_axis_1e-16_ohm_m2": 14.7, "resistivity_times_mean_free_path_along_worst_axis_1e-16_ohm_m2": 39.5}, "structure": {"cell": {"a": 3.989, "b": 9.581, "c": 11.695}, "sites": [["Sc", "2a", 0, 0, 0], ["Sc", "4i", 0, 0, 0.3152], ["Ni", "4h", 0, 0.2041, 0.5], ["Ga", "2d", 0.5, 0, 0.5], ["Ga", "8l", 0, 0.2851, 0.1292], ["Ga", "8l", 0, 0.3718, 0.3439]], "relaxed_in": "r²SCAN", "starting_structure": "a calculated one from the Alexandria database"}, "ground_state": {"method": "r²SCAN", "program": "dft", "energy_above_hull_meV_per_atom": 29, "magnetic_order": "none"}, "notes_on_the_results": {"notes": ["The plasma frequency is 4.28 eV along b, 4.22 along a and 2.47 along c, with a root mean square of 3.75. On their own k-mesh, these sums have 0.34 states per eV and atom at the Fermi level.", "The resistivity times λ is 14.7 × 10⁻¹⁶ Ω m² along a, 14.8 along b and 39.5 along c, with a harmonic mean of 18.7."]}, "run_times": {"this_property": ["r²SCAN single point with band energies, 5 runs (14 atoms, 192 k-points): from 13 s (bands at 64 k-points) to 32 s (bands at 320 k-points) on 16 vCPUs (AMD EPYC), summing to 1.9 min.", "BoltzTraP2, band interpolation and Boltzmann transport, 3 runs (14 atoms): from 3 s (6 bands, 64 irreducible k-points) to 4 s (7 bands, 403 irreducible k-points) on 4 vCPUs (AMD EPYC), summing to 10 s.", "Together these used 32 vCPU-minutes."]}}